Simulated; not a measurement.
{"formula": "Sr3Al2Ge2", "space_group": "Immm", "property": "plasma frequency and Fermi velocity", "method": {"name": "r²SCAN", "program": "The DFT code and BoltzTraP2 26.3.1", "known_error": "In our tests on 28 metals, its plasma frequencies missed the measured ones by 13% in the median and were mostly too high, most of all in the magnets Fe and FeSn, at 1.7 and 2.6 times the measured."}, "notes": ["BoltzTraP2 interpolated the bands from 477 irreducible k-points. The sums over the Fermi surface are at 300 K, without spin–orbit coupling. The plasma frequency is Drude's, unscreened. All electrons are taken to have one mean free path λ, which isn't calculated. Correlations that make electrons heavier are left out."], "structure": {"cell": {"a": 4.235, "b": 4.871, "c": 19.232}, "sites": [["Sr", "2a", 0, 0, 0], ["Sr", "4j", 0.5, 0, 0.1844], ["Al", "4i", 0, 0, 0.4335], ["Ge", "4j", 0.5, 0, 0.3595]], "relaxed_in": "r²SCAN", "starting_structure": "a calculated one from the Materials Project"}, "values": {"plasma_frequency_eV": 2.32, "rms_fermi_velocity_1e5_m_per_s": 4.63, "resistivity_times_mean_free_path_1e-16_ohm_m2": 44.3, "lowest_plasma_frequency_eV": 0.72, "highest_plasma_frequency_eV": 2.95, "resistivity_times_mean_free_path_along_best_axis_1e-16_ohm_m2": 25.3, "resistivity_times_mean_free_path_along_worst_axis_1e-16_ohm_m2": 462}, "ground_state": {"method": "r²SCAN", "program": "dft", "energy_above_hull_meV_per_atom": 0, "magnetic_order": "none"}, "notes_on_the_results": {"notes": ["The plasma frequency is 2.95 eV along a, 2.63 along b and 0.72 along c, with a root mean square of 2.32.", "The resistivity times λ is 25.3 × 10⁻¹⁶ Ω m² along a, 38.4 along b and 462 along c, with a harmonic mean of 44.3."]}, "run_times": {"this_property": ["r²SCAN single point with band energies (7 atoms, 243 k-points, bands at 76 k-points): 9 s on 4 vCPUs (AMD EPYC).", "r²SCAN single point with band energies, 4 runs (7 atoms, 243 k-points): from 5 s (bands at 320 k-points) to 10 s (bands at 186 k-points) on 16 vCPUs (AMD EPYC), summing to 30 s.", "BoltzTraP2, band interpolation and Boltzmann transport, 3 runs (7 atoms, 3 bands): from 2 s (76 irreducible k-points) to 3 s (477 irreducible k-points) on 4 vCPUs (Intel Xeon), summing to 8 s.", "Together these used 9.1 vCPU-minutes."]}}